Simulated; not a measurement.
{"formula": "Ni6MnO8", "space_group": "Fm-3m", "property": "electronic permittivity and Born charges", "method": {"name": "HSE06 perturbation theory, with the ions held, on the structure from r²SCAN+U (U = 2.4 eV on Ni and 1.7 eV on Mn), in its magnetic order and averaged over that order's domains", "program": "dft", "known_error": "In our tests of HSE06 on 15 magnetic insulators, beside four in which it gave no value or didn't finish, the electronic permittivity was typically 6% from the measured one, and no crystal's mean error was much over 10%, except in two compounds of Eu, whose values were 20 and 51% too high."}, "notes": ["The indices and the reflectance, at normal incidence, hold well below the gap and above the vibrations, and the polarisability is by Clausius and Mossotti's relation.", "Tensors have x along a and y in the plane of a and b, and a Born tensor is that of the atom at its site's listed position, with a row for each direction of the field. An element's sites are numbered in the structure's order.", "The structure's stability wasn't tested in HSE06.", "The remaining notes are on the crystal's structure and ground state.", "In our tests on oxides, the gap in r²SCAN with a U missed measured ones by 0.5 eV on average, and was about as often too wide as too narrow.", "r²SCAN+U can choose the wrong magnetic order, or give one to a crystal that really has none."], "caution": "The crystal's structure or ground state is in some doubt; see the notes after the results.", "values": {"electronic_permittivity": 5.0, "refractive_index": 2.24, "principal_refractive_indices": [2.237, 2.237, 2.237], "birefringence": 0.0, "reflectance_below_the_gap": 0.146, "electronic_polarisability_Å3_per_formula_unit": 19.7, "electronic_permittivity_tensor": [[5.0, 0, 0], [0, 5.0, 0], [0, 0, 5.0]], "born_charges_e": [{"site": "Ni", "mean": 2.17, "tensor": [[2.24, 0, 0], [0, 2.13, 0.79], [0, 0.79, 2.13]]}, {"site": "Mn", "mean": 3.66}, {"site": "O1", "mean": -2.17}, {"site": "O2", "mean": -2.06, "tensor": [[-2.2, 0, 0], [0, -1.99, 0], [0, 0, -1.99]]}]}, "structure": {"cell": {"a": 8.333}, "sites": [["Ni", "24d", 0, 0.25, 0.25], ["Mn", "4a", 0, 0, 0], ["O", "8c", 0.25, 0.25, 0.25], ["O", "24e", 0.2287, 0, 0]], "relaxed_in": "r²SCAN+U (U = 2.4 eV on Ni and 1.7 eV on Mn)", "starting_structure": "a measured one from the Crystallography Open Database"}, "ground_state": {"method": "r²SCAN+U", "program": "dft", "energy_above_hull_meV_per_atom": 1, "magnetic_order": "ferrimagnetic", "kind_of_order_is_decided_in_this_method": false}, "notes_on_the_results": {"notes": ["The remaining notes are on the crystal's structure and ground state.", "The magnetic order is undecided, since most of the net moment is that of Mn spins, alone or in chains or layers, on which the other spins' couplings largely cancel, and no order was obtained that differs only in that these alternate.", "In its magnetic order, a distortion strains the crystal by up to 0.3%, which is averaged out in the structure that is given."]}, "run_times": {"this_property": ["HSE06 single point (15 atoms, 3×3×3 k-mesh, spin-polarised): 15 s on 16 vCPUs (AMD EPYC).", "HSE06 DFPT permittivity and Born charges with their ground state (15 atoms, 3×3×3 k-mesh, spin-polarised): 2.6 min on 16 vCPUs (AMD EPYC).", "Together these used 45 vCPU-minutes."]}}